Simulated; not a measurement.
{"formula": "SbO2F", "space_group": "C2/c", "property": "relaxed structure and formation energy", "method": {"name": "r²SCAN", "program": "our DFT code", "known_error": "On oxides and halides in our tests, it missed measured formation enthalpies by 0.07 eV per atom and volumes by 1% on average. Its competing phases and elements may have used one too. Put on one zero, their energies agreed within 0.13 meV per atom in nine of ten, but about one magnetic run in fifty ended in another state."}, "notes": ["A learned potential took the relaxation's first steps, and DFT finished it. No distortion of lower symmetry was looked for, except any that an order of spins or orbitals brings, so the crystal may be unstable against one.", "The values with spin–orbit coupling rest on a further run, with no atom moved. All the others leave it out. In our tests on six compounds, our DFT code and VASP differed by 0.01 eV per atom on average in the coupling's effect on the formation energy.", "The hull is built from a list of measured and predicted phases of these elements, in the same method. Most of those were relaxed by a learned potential and then loosely by DFT, which in a few left the potential's cell as it was.", "The formation energy is relative to rhombohedral Sb, O₂ molecules and F₂ molecules.", "The relaxed crystal is itself among the listed phases, one from the Materials Project.", "The gap in r²SCAN is typically 20 to 30% too narrow, by our tests."], "structure": {"cell": {"a": 9.114, "b": 4.899, "c": 5.252, "beta": 120.86}, "sites": [["Sb", "4c", 0.25, 0.25, 0], ["O", "8f", 0.1867, 0.0707, 0.2545], ["F", "4e", 0, 0.6145, 0.25]], "relaxed_in": "r²SCAN", "before_relaxation": {"source": "a calculated one from the Materials Project", "space_group": "C2/c", "cell": {"a": 9.093, "b": 4.897, "c": 5.256, "beta": 120.97}, "sites": [["Sb", "4c", 0.25, 0.25, 0], ["O", "8f", 0.1866, 0.0718, 0.2553], ["F", "4e", 0, 0.616, 0.25]]}}, "values": {"formation_energy_eV_per_atom": -1.688, "energy_above_hull_meV_per_atom": 40, "cohesive_energy_eV_per_atom": 3.96, "band_gap_eV": 2.25, "gap_is_direct": false, "least_direct_gap_eV": 2.39, "density_g_per_cm3": 5.7, "volume_Å3_per_atom": 12.58, "magnetic_order": "none", "formation_energy_with_spin_orbit_eV_per_atom": -1.677, "band_gap_with_spin_orbit_eV": 2.25, "least_direct_gap_with_spin_orbit_eV": 2.39, "dimensions_of_bonding": 3, "is_polar": false, "nearest_neighbours_Å": {"Sb–O": 1.92, "Sb–F": 2.07}, "neighbours": {"Sb": "4 O at 1.92 Å and 2 F at 2.07 Å", "O": "2 Sb at 1.92 Å (138° apart)", "F": "2 Sb at 2.07 Å (143° apart)"}, "shortest_distances_of_other_pairs_Å": {"Sb–Sb": 3.59}, "lowest_mixture_of_other_formulas": [{"formula": "Sb2O5", "space_group": "C2/c", "share_of_atoms": 0.583, "formation_energy_eV_per_atom": -1.415}, {"formula": "SbOF3", "space_group": "P2_12_12_1", "share_of_atoms": 0.417, "formation_energy_eV_per_atom": -2.127, "structure_is_by_analogy": true}], "energy_above_that_mixture_meV_per_atom": 23}, "notes_on_the_results": {"notes": ["Through its 4 O and 2 F, Sb shares corners with 6 Sb (Sb–O/F–Sb 138 to 143°).", "The crystal lies 40 meV per atom above another structure of this formula, one from our own calculations in space group P2_1/c, whose strongest bonds, judged by their lengths, form layers. That structure has a formation energy of −1.728 eV per atom and 12.5 Å³ per atom, and is listed with 16 atoms in its primitive cell. On its own mesh of k-points, that structure's gap is 2.1 eV in r²SCAN.", "No moments survive from a start with parallel spins.", "The band gap is indirect, from the zone-boundary point k = (0.5, 0.5, −0.5) to Γ. The least direct gap lies at Γ. Here k is in the reciprocal axes of the conventional cell."]}, "run_times": {"relaxation_and_ground_state": ["The learned potential PET-MAD, first guess at the structure, which DFT may not use (8 atoms): 14 s on 4 vCPUs (AMD EPYC).", "Our DFT code, r²SCAN single point, 3 runs (8 atoms): from 6 s (60 k-points) to 13 s (384 k-points) on 4 vCPUs (AMD EPYC), summing to 29 s.", "Our DFT code, r²SCAN relaxation (8 atoms, 100 k-points, 7 steps): 14 s on 4 vCPUs (AMD EPYC).", "Our DFT code, r²SCAN single point with band energies, 3 runs (8 atoms, 120 k-points): from 5 s (bands at 15 k-points) to 13 s (bands at 185 k-points) on 4 vCPUs (AMD EPYC), summing to 27 s.", "Our DFT code, r²SCAN+SOC single point with band energies (8 atoms, 60 k-points, bands at 13 k-points): 11 s on 4 vCPUs (AMD EPYC).", "Together these used 6.3 vCPU-minutes."]}}